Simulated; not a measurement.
{"film": "amorphous La₂Hf₂O₇", "guest": "Cr", "method": "Plane-wave PAW DFT in our DFT code, at Γ, in fixed periodic cells with one added atom of the guest. Many starts were proposed by a learned potential, and r²SCAN found every structure here, with a cutoff of 330 eV, coarse grids and a held total spin. Energies are single points at those structures, with a free spin and the program's search for lower electronic states, in r²SCAN, r²SCAN+rVV10 and PBEsol at 570 eV, and in HSE06 and DD-PBE0 at 510 eV. (The cutoffs are smooth, and the program's warnings quote their upper ends, 10% higher.) Another method may prefer another site, spin or path than r²SCAN's. DD-PBE0 is PBE0 with 1/ε∞ of exact exchange, here 0.24. A full shell with a wide gap was tested for a magnetic state only in r²SCAN. There is no spin–orbit coupling, and no thermal or zero-point term. A cell's highest filled and lowest empty Kohn–Sham levels are given where they lie at the guest, shifted for its images, which can put them outside the gap.", "cells": "The film is modelled by 6 periodic cells, with no surface, which were chosen from 8 for a low energy and a wide gap. First the learned potential PET-MAD-S 1.6 quenched them from the melt at a median rate of about 80 K/ps, with springs to keep hot anions from pairing. r²SCAN, in an earlier build of our DFT code, then aged each by keeping whichever of over 100 local disturbances lowered it, and r²SCAN+rVV10 relaxed it to zero stress. This record uses 2 of them.", "check_against_measurements": "We found no measured energy of solution or charge level to check these against. Ten ions' bonds in silica, two silicate glasses and As₂Se₃ were a mean of 3.7% from those in X-ray absorption, and mostly too long, which missed our mark of 3%. The measured ions have compensating charges nearby, which these lack, and six are in a glass of another composition.", "known_errors": "Cells scatter by a median 0.14 eV, and in 10 trials another seed's first search moved the stablest energy by a mean of 0.15 eV (each about 6% of a typical one), and at worst by 0.65 eV. In cells four times as large, 9 energies at charge +1 moved by a mean of 0.02 eV (about 1%), 16 at +2 by 0.10 eV (2%), and 10 at higher charges by 0.25 eV (5%), and at worst by 0.53 eV. About a tenth of charged sites have a potential that is centred away from the guest, and can be further off. VASP's r²SCAN, at the same structures, differed from 21 energies of solution by a mean of 0.04 eV (1.5%). A search twice as hard found a site over 0.1 eV lower for 16 of 81 charges, and ended that much higher for 3. Real films have rarer and deeper sites, and other defects, than a few small cells do, and their density may differ.", "film_alone": {"atoms_in_a_cell": {"Hf": 20, "La": 20, "O": 70}, "density_g_per_cm3": 7.73, "r²SCAN_permittivity_at_Γ_as_a_median_of_three_cells": {"static": 21.91, "optical": 4.13}, "gap_at_Γ_eV": {"r²SCAN": 4.1, "r²SCAN+rVV10": 4.03, "PBEsol": 3.6, "HSE06": 5.19, "DD-PBE0": 5.84}}, "definitions": "An energy of solution is that of moving one atom from its own crystal (antiferromagnetic bcc Cr, relaxed in each semilocal method on a dense mesh), or from the vacuum, to the lowest site found in a cell. Any electrons go to or from the middle of that method's gap. A real contact sets another Fermi level, and each eV higher adds the charge × 1 eV, so a negative energy needn't mean that the metal dissolves. A charge is the whole cell's, and needn't be the guest's oxidation state. Its images are corrected by Kumagai and Oba's scheme. Charges from 0 to +4 were tried. A learned potential relaxed over 100 starts in a cell, in its voids and its bonds, and at each charge r²SCAN relaxed the lowest few and some others. In cell 1 r²SCAN also started from low sites found there for Ir, In and Co. In cell 2 r²SCAN also started from low sites found there for Au and W. The guest replaces no atom, so a slow reaction with the film could end lower. A charge has values only if r²SCAN leaves no loose electron, hole or spin in the film in at least half of the cells, though the film's own bonds may take up or give a pair of electrons. A level under 0 or over the gap lies in a band. Two of the film's atoms count as bonded up to 0.33 Å over their covalent radii's sum, unless both are Si, Ge, B or P and they share two or more N, O or C neighbours. A bond is listed as broken or made only if their distance also changes by over 0.5 Å, and a metal's contacts with metals, Si or Ge aren't listed.", "stablest_charge_at_mid-gap": {"r²SCAN": "+3", "PBEsol": "+3", "HSE06": "+3", "DD-PBE0": "+3"}, "references'_moments_μB": {"the_free_atom": 6.0, "an_atom_of_its_crystal": {"r²SCAN": 2.4, "r²SCAN+rVV10": 2.4, "PBEsol": 0.0}}, "mean_charge_levels_over_the_valence_edge_eV": {"r²SCAN": {"+4/+3": 1.32, "+1/0": 3.45}, "r²SCAN+rVV10": {"+4/+3": 1.32, "+3/+2": 2.12, "+2/+1": 3.18, "+1/0": 3.42}, "PBEsol": {"+4/+3": 1.55, "+3/+2": 1.92, "+2/+1": 2.98, "+1/0": 3.02}, "HSE06": {"+4/+3": 1.69, "+3/+2": 2.63, "+2/+1": 4.13, "+1/0": 4.18}, "DD-PBE0": {"+4/+3": 2.04, "+3/+2": 2.97, "+2/+1": 4.45, "+1/0": 4.51}}, "methods_agree_on": {"the_stablest_charge": true, "the_sign_from_its_crystal": false, "the_sign_from_the_free_atom": true}, "by_charge": {"0": {"mean_from_its_crystal_eV": {"r²SCAN": 2.08, "r²SCAN+rVV10": 1.9, "PBEsol": 2.75}, "mean_from_the_free_atom_eV": {"r²SCAN": -1.41, "r²SCAN+rVV10": -1.85, "PBEsol": -1.99, "HSE06": -0.84, "DD-PBE0": -0.87}, "r²SCAN_lowest_sites": {"cell 1": {"film's_bonds_changed": {"broken": {"La–O": 4}, "made": {"La–O": 3}}, "neighbours_Å": "O 1.94, O 2.02, O 2.23, La 3.32", "guest's_Bader_charge_e": 0.52, "cell's_moment_μB": 4.0, "guest's_Hirshfeld_moment_μB": 3.66, "highest_filled_level": {"over_the_film's_valence_edge_eV": 2.8, "share_on_the_guest": 0.35}}, "cell 2": {"from_its_crystal_eV": 2.15, "film's_bonds_changed": {"broken": {"La–O": 1}, "made": {"La–O": 1}}, "neighbours_Å": "O 2.04, O 2.05, O 2.24, O 2.40, La 3.17", "guest's_Bader_charge_e": 1.0, "cell's_moment_μB": 4.0, "guest's_Hirshfeld_moment_μB": 4.04}}}, "+1": {"mean_from_its_crystal_eV": {"r²SCAN": 0.68, "r²SCAN+rVV10": 0.5, "PBEsol": 1.53}, "mean_from_the_free_atom_eV": {"r²SCAN": -2.81, "r²SCAN+rVV10": -3.25, "PBEsol": -3.22, "HSE06": -2.42, "DD-PBE0": -2.46}, "r²SCAN_lowest_sites": {"cell 1": {"charge_correction_in_that_eV": 0.1, "film's_bonds_changed": {"broken": {"La–O": 2}, "made": {"La–O": 3}}, "guest's_Bader_charge_e": 0.96, "cell's_moment_μB": 5.0, "guest's_Hirshfeld_moment_μB": 3.93, "highest_filled_level": {"over_the_film's_valence_edge_eV": 2.63, "share_on_the_guest": 0.63}, "atoms_within_3.6_Å_of_the_guest_xyz": "O 1.14 0.22 1.66; O -1.35 -0.33 -1.48; O -1.65 1.17 0.78; O 0.63 1.78 -1.13; Hf -2.81 -0.54 -0.13; O -1.90 -2.23 0.64; La 0.86 2.67 1.20; Hf 2.85 -0.77 1.24; La 0.54 -2.94 -1.17; O 3.18 0.26 -0.47; La -0.74 1.24 -3.15; Hf 2.58 1.75 -1.67"}, "cell 2": {"from_its_crystal_eV": 0.62, "charge_correction_in_that_eV": 0.02, "film's_bonds_changed": {"broken": {"Hf–O": 2, "La–O": 16}, "made": {"Hf–O": 1, "La–O": 16}}, "neighbours_Å": "O 2.05, O 2.11, O 2.18, O 2.23", "guest's_Bader_charge_e": 0.95, "cell's_moment_μB": 5.0, "guest's_Hirshfeld_moment_μB": 3.94, "highest_filled_level": {"over_the_film's_valence_edge_eV": 2.39, "share_on_the_guest": 0.56}, "atoms_within_3.6_Å_of_the_guest_xyz": "O -1.99 -0.49 0.02; O 0.45 0.84 1.89; O 2.11 -0.52 -0.21; O 0.70 1.57 -1.41; Hf 0.72 -1.03 2.66; Hf 2.07 0.18 -2.16; Hf 1.62 -2.67 -0.48; O 1.20 -1.82 -2.35; O 1.25 -2.66 1.54; O -1.25 -1.63 2.64; La -1.24 -1.94 -2.45; O -1.55 0.48 -2.96; Hf -1.10 2.36 -2.22; O -0.36 -3.40 -0.71; Hf -2.93 -0.53 1.85"}}}, "+3": {"r²SCAN_lowest_sites": {"cell 1": {"charge_correction_in_that_eV": 0.64, "film's_bonds_changed": {"broken": {"Hf–O": 2, "La–O": 9}, "made": {"Hf–O": 1, "La–O": 6}}, "neighbours_Å": "O 1.90, O 1.95, O 1.96, O 1.97, O 2.03", "guest's_Bader_charge_e": 1.78, "cell's_moment_μB": 3.0, "guest's_Hirshfeld_moment_μB": 2.65, "highest_filled_level": {"over_the_film's_valence_edge_eV": 0.55, "share_on_the_guest": 0.65}, "lowest_empty_level": {"over_the_film's_valence_edge_eV": 2.67, "share_on_the_guest": 0.63}}, "cell 2": {"from_its_crystal_eV": -0.45, "charge_correction_in_that_eV": 0.61, "film's_bonds_changed": {"broken": {"Hf–O": 1, "La–O": 9}, "made": {"Hf–O": 3, "La–O": 8}}, "guest's_Bader_charge_e": 1.81, "cell's_moment_μB": 3.0, "guest's_Hirshfeld_moment_μB": 2.65, "highest_filled_level": {"over_the_film's_valence_edge_eV": 0.35, "share_on_the_guest": 0.6}, "lowest_empty_level": {"over_the_film's_valence_edge_eV": 2.48, "share_on_the_guest": 0.67}, "atoms_within_3.6_Å_of_the_guest_xyz": "O -1.59 -0.18 -1.06; O -0.53 1.19 1.49; O 1.02 -1.44 -0.90; O -0.30 -1.51 1.29; O 1.02 1.63 -0.69; La -2.88 0.60 1.03; Hf 0.57 -3.06 0.29; La 2.34 0.07 -2.16; La 0.58 -0.08 3.22; O -2.20 2.35 -0.79; O 2.72 -0.57 2.18"}}}, "+4": {"mean_from_its_crystal_eV": {"r²SCAN": 0.17, "r²SCAN+rVV10": -0.08, "PBEsol": 0.47}, "mean_from_the_free_atom_eV": {"r²SCAN": -3.31, "r²SCAN+rVV10": -3.83, "PBEsol": -4.27, "HSE06": -3.1, "DD-PBE0": -3.16}, "r²SCAN_lowest_sites": {"cell 1": {"charge_correction_in_that_eV": 1.04, "film's_bonds_changed": {"broken": {"Hf–O": 1, "La–O": 2}, "made": {"La–O": 2}}, "neighbours_Å": "O 1.73, O 1.74, O 1.78, O 1.79", "guest's_Bader_charge_e": 1.92, "cell's_moment_μB": 2.0, "guest's_Hirshfeld_moment_μB": 1.69, "highest_filled_level": {"over_the_film's_valence_edge_eV": 0.54, "share_on_the_guest": 0.6}, "lowest_empty_level": {"over_the_film's_valence_edge_eV": 2.31, "share_on_the_guest": 0.6}}, "cell 2": {"from_its_crystal_eV": 0.79, "charge_correction_in_that_eV": 1.06, "film's_bonds_changed": {"broken": {"Hf–O": 1, "La–O": 10}, "made": {"Hf–O": 3, "La–O": 8}}, "neighbours_Å": "O 1.77, O 1.82, O 1.83, O 2.03, O 2.04", "guest's_Bader_charge_e": 1.99, "cell's_moment_μB": 2.0, "guest's_Hirshfeld_moment_μB": 1.84, "highest_filled_level": {"over_the_film's_valence_edge_eV": -0.08, "share_on_the_guest": 0.55}, "lowest_empty_level": {"over_the_film's_valence_edge_eV": 1.29, "share_on_the_guest": 0.6}, "atoms_within_3.6_Å_of_the_guest_xyz": "O -1.46 -0.13 -0.99; O -0.39 1.09 1.41; O 1.17 -1.28 -0.60; O 0.99 1.61 -0.72; O -0.35 -1.51 1.33; Hf 0.58 -3.06 0.39; La -2.89 0.63 1.11; La 2.37 0.10 -2.16; O -2.19 2.35 -0.75; La 0.62 -0.09 3.29"}}}}, "doubts": ["Some of these results are doubtful; see the notes after them."], "notes_on_the_results": {"doubts": ["At charge 0 in cell 2, in r²SCAN, r²SCAN+rVV10, PBEsol, HSE06 and DD-PBE0, an electron lies in the film, away from the guest.", "At charge +1 in cell 2, in PBEsol, much of the spin lies in the film, away from the guest.", "At charge +2 in cell 2, the film ends 0.08 eV lower in r²SCAN once the guest is taken out again, and that gain isn't counted.", "At charge +3 in cell 2, the film ends 0.08 eV lower in r²SCAN once the guest is taken out again, and that gain isn't counted.", "At charge +4 in cell 2, the film ends 0.08 eV lower in r²SCAN once the guest is taken out again, and that gain isn't counted."]}, "run_times": ["the guest's starting places, by geometry alone, 2 runs: 5 to 6 s each on 4 vCPUs (AMD EPYC 9755).", "relaxations with a learned potential, and not DFT, 20 runs (111 atoms): 3 to 11 s each on one shared H100.", "relaxations at each charge, in r²SCAN at the searches' cutoff, in our DFT code, 2 runs (111 atoms): 313 to 473 s each on one H100.", "relaxations at each charge, in r²SCAN at the searches' cutoff, in our DFT code, 12 runs (111 atoms): 1,416 to 4,867 s each on 4 vCPUs (AMD EPYC 9755).", "single points in r²SCAN, then r²SCAN+rVV10, then PBEsol, with the search for lower states, in our DFT code, 12 runs (110 to 111 atoms): 383 to 707 s each on 8 vCPUs (AMD EPYC 9755, Intel Xeon).", "single points in HSE06, then DD-PBE0, with the search for lower states, in our DFT code, 12 runs (110 to 111 atoms): 18 to 55 s each on one H100.", "relaxations of the film with the guest taken out, in r²SCAN at the searches' cutoff, in our DFT code, 3 runs (110 atoms): 451 to 1,438 s each on 4 vCPUs (AMD EPYC 9755).", "single points in r²SCAN, with the search for lower states, in our DFT code, 3 runs (110 atoms): 175 to 684 s each on 8 vCPUs (AMD EPYC 9755).", "the free atom in r²SCAN, in our DFT code (1 atoms): 26 s on 8 vCPUs (AMD EPYC).", "the free atom in r²SCAN+rVV10, in our DFT code (1 atoms): 35 s on 8 vCPUs (AMD EPYC).", "the free atom in PBEsol, in our DFT code (1 atoms): 19 s on 8 vCPUs (AMD EPYC).", "the free atom in HSE06, in our DFT code (1 atoms): 29 s on 8 vCPUs (AMD EPYC).", "the free atom in DD-PBE0, in our DFT code (1 atoms): 40 s on 8 vCPUs (AMD EPYC 9755).", "the guest's own crystal, relaxed in r²SCAN, in our DFT code (2 atoms): 11 s on 8 vCPUs (AMD EPYC).", "the guest's own crystal, relaxed in r²SCAN+rVV10, in our DFT code (2 atoms): 11 s on 8 vCPUs (AMD EPYC).", "the guest's own crystal, relaxed in PBEsol, in our DFT code (2 atoms): 16 s on 8 vCPUs (AMD EPYC)."]}